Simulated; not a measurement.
{"formula": "GdY2PdPt2In3", "space_group": "Amm2", "property": "magnetic ground state among collinear orders", "method": {"name": "r²SCAN", "program": "dft", "known_error": "On compounds whose moments are Gd's in our tests, it told rightly whether a magnet has a net moment or is an antiferromagnet in 74 of 88, and gave a net moment to 14 of the 68 antiferromagnets. Its competing phases and elements may have used any of our builds. Put on one zero, their energies agreed within 0.13 meV per atom in nine of ten, but about one magnetic run in fifty ended in another state."}, "notes": ["The moments are spins alone, and a site's is that within a sphere whose radius is about 0.4 of its atom's shortest bond.", "The values with spin–orbit coupling rest on a further run, with no atom moved and the spins started along c. All the others leave it out.", "r²SCAN can choose the wrong magnetic order in a metal."], "caution": "Some of these results are doubtful; see the notes after them.", "values": {"magnetic_order": "antiferromagnetic", "kind_of_order_is_decided_in_this_method": false, "net_moment_μB_per_formula_unit": 0.0, "site_moments_μB": {"Gd": [7.1, -7.1]}, "with_spin_orbit": {"sizes_of_spin_moments_μB": {"Gd": 7.07}}, "without_it_on_the_same_k_points": {"sizes_of_spin_moments_μB": {"Gd": 7.1}}, "list_of_orders": [{"order": "the ground state's order (spins opposed in all of the Gd–Gd pairs at 3.86 Å and 2/3 at 7.66 Å)", "energy_meV_per_magnetic_atom": -1.0}, {"order": "parallel spins", "energy_meV_per_magnetic_atom": 0}, {"order": "spins opposed in all of the Gd–Gd pairs at 3.86 Å and none at 7.66 Å", "energy_meV_per_magnetic_atom": 6.3}, {"order": "spins opposed in none of the Gd–Gd pairs at 3.86 Å and 2/3 at 7.66 Å", "energy_meV_per_magnetic_atom": 7.1}]}, "structure": {"cell": {"a": 3.834, "b": 13.316, "c": 7.679}, "sites": [["Gd", "2a", 0, 0, 0], ["Y", "4d", 0, 0.2056, 0.3826], ["Pd", "2a", 0, 0, 0.5887], ["Pt", "4e", 0.5, 0.1668, 0.0884], ["In", "2b", 0.5, 0, 0.3326], ["In", "4e", 0.5, 0.1292, 0.7161]], "relaxed_in": "r²SCAN", "starting_structure": "a calculated one from the Open Quantum Materials Database"}, "ground_state": {"method": "r²SCAN", "program": "dft", "energy_above_hull_meV_per_atom": 1}, "notes_on_the_results": {"notes": ["By their coarse meshes of k-points, the list's energies can be several meV off.", "The magnetic order is undecided, since the lowest states are too close to rank with confidence. One of them has a net moment of 7.5 μB per formula unit, and the values are for another. Spins are opposed in all of the Gd–Gd pairs at 3.83 Å. The spins form alternating (111) layers, 3.3 Å apart.", "This is the lowest state found from six collinear starts. The list's distances and energies, per Gd, are from rougher runs with fewer k-points, on the structure relaxed from parallel spins. With the two compared states relaxed and with the full k-points, this state lies 1.9 meV per Gd below parallel spins. The list leaves out further states, from +4.5 up."]}}